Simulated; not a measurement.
{"formula": "K2PdVSe4", "space_group": "Fddd", "property": "Bader charges", "method": {"name": "r²SCAN+rVV10, with Bader's analysis of the density", "program": "our DFT code", "known_error": "In our tests on over 100 crystals, our DFT code's and VASP's mean charges of an element differed by 0.01 e in the median, and by about 0.3 e at most, in perchlorates, where our DFT code's match a calculation with all the electrons."}, "notes": ["A Bader charge is not an oxidation state: in a salt it's usually smaller, and in an alloy it also counts how the atoms share the space.", "Our own script averages the atoms' charges, and gives any maximum of the density on a bond between two like atoms of a non-metal or metalloid to those atoms.", "Electrons between the atoms, as in an electride, count as an atom's unless the density has a maximum there."], "structure": {"origin_choice": 2, "cell": {"a": 5.733, "b": 13.251, "c": 22.53}, "sites": [["K", "16g", 0.125, 0.125, 0.3037], ["Pd", "8a", 0.125, 0.125, 0.125], ["V", "8b", 0.125, 0.125, 0.625], ["Se", "32h", 0.1016, 0.2696, 0.8169]], "relaxed_in": "r²SCAN+rVV10", "starting_structure": "a calculated one from the Alexandria database"}, "values": {"mean_charges_e": {"K": 0.83, "Pd": -0.05, "V": 1.38, "Se": -0.75}, "mean_basin_volumes_Å3": {"K": 21.9, "Pd": 21.9, "V": 10.8, "Se": 34.3}}, "ground_state": {"method": "r²SCAN+rVV10", "program": "our DFT code", "energy_above_hull_meV_per_atom": 62, "magnetic_order": "none"}, "run_times": {"this_property": ["Our DFT code, r²SCAN+rVV10 single point with Bader charges (16 atoms, 240 k-points): 37 s on 16 vCPUs (Intel Xeon)."]}}